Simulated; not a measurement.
{"formula": "TeO2", "space_group": "P4_12_12", "property": "relaxed structure and ground state", "method": {"name": "PBE+D3", "program": "dft", "in_general": "The crystal is relaxed with density functional theory in a plane-wave PAW code, using PBE+D3, with spin. That is PBE, a GGA functional, with the D3(BJ) correction for dispersion forces. DFT starts from a learned potential's guess (PET-MAD or PET-OMat) where that lies near the starting structure, and from the starting structure too where the guess goes far. A few collinear magnetic orders are tried wherever a moment survives, and the relaxation keeps the starting symmetry unless such an order lowers it. All this is at 0 K, for perfectly ordered crystals, without zero-point energy, spin–orbit coupling or a Hubbard U."}, "values": {"volume_Å3_per_atom": 14.86, "density_g_per_cm3": 5.94, "formation_energy_eV_per_atom": -1.042, "band_gap_eV": 2.89, "least_direct_gap_eV": 2.99, "magnetic_order": "none"}, "structure": {"cell": {"a": 4.865, "c": 7.536}, "sites": [["Te", "4a", 0.0222, 0.0222, 0], ["O", "8b", 0.141, 0.2513, 0.1923]], "relaxed_in": "PBE+D3", "starting_structure": "a measured one from the Crystallography Open Database", "before_relaxation": {"space_group": "P4_12_12", "cell": {"a": 4.808, "c": 7.612}, "sites": [["Te", "4a", 0.0268, 0.0268, 0], ["O", "8b", 0.1386, 0.2576, 0.1862]]}}, "measured": ["Measured at an unlisted temperature: a = 4.808 Å and c = 7.612 Å (Journal of Physics C 21, 4611, 1988; COD 1530871). The relaxed volume is 1.4% larger. In the measured cell, the relaxed fractional coordinates put every atom within 0.06 Å of its measured place."], "notes_on_the_results": {"notes": ["Relaxed TeO₂: space group P4_12_12, 12 atoms in the primitive cell, 14.86 Å³ per atom, 5.94 g/cm³", "Neighbours: Te has 4 O (2 at 1.92 and 2 at 2.15 Å). O has 2 Te at 1.92 and 2.15 Å (138° apart).", "Formation energy: −1.042 eV per atom, from trigonal Te (space group P3_121) and O₂ molecules.", "Magnetism: no moments survive from a start with parallel spins.", "Band gap (PBE+D3): 2.89 eV, indirect, from a point near k = (0.36, 0.02, 0.17) to a point near k = (0.26, 0.26, 0). The least direct gap is 2.99 eV, at a point near k = (0.25, 0.25, 0). Here k is in the reciprocal axes of the conventional cell."]}, "run_times": {"this_calculation": ["PBE+D3 single point, 2 runs (12 atoms): 5 s (216 k-points) and 7 s (75 k-points, spin-polarised) on 4 vCPUs (AMD EPYC).", "PBE+D3 relaxation (12 atoms, 75 k-points, 7 steps): 17 s on 4 vCPUs (AMD EPYC).", "PBE+D3 single point with band energies, 3 runs (12 atoms, 75 k-points): from 4 s (bands at 9 k-points) to 19 s (bands at 60 k-points) on 4 vCPUs, summing to 35 s.", "s-dftd3, D3 dispersion energies at several volumes (12 atoms): 1 s on 4 vCPUs (Intel Xeon).", "Together these used 4.3 vCPU-minutes."]}}